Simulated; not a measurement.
{"formula": "GeSi3", "space_group": "P-4m2", "property": "a dopant's or impurity's charge states, levels and formation energy", "of": {"defect": "Se on Ge's site"}, "series": ["Guests on Ge's site in GeSi3 (P-4m2)", "Se on Ge's site in different crystals"], "results": {"r²SCAN": {"method": {"name": "r²SCAN supercell at one k-point, searched from several starting structures in PBEsol, corrected for its size, and set against HSE06's band edges, with the energies of the states that are stable or nearly so from a larger supercell of 96 atoms at four k-points", "program": "VASP 6.6.1 for the supercells and the alignment of the band edges, and our DFT code for the host's permittivities, gap in HSE06 and competing phases, with our own scripts for the search, the relaxations and the size correction", "known_error": "As it's run here, against 16 measured levels of s and p elements on a site (12 in Si or Ge), this method was 0.09 eV off on average, or 7% of the gap (34% at worst), where guessing mid-gap is 31% off. That passed our mark. It gave no value for 2 more. For impurities of all sorts it missed our pass mark in Ge, since it lacked over a fifth of the levels and it often mistook the change from one guest to another: 29 levels were 24% of the gap off on average, and mostly too high. The tests of the method as it's run here weren't blind: the calculation, and our rules for which values count, were refined after results on those cases had been seen, though nothing was fitted to them. Formation energies were checked only for 8 interstitial 3d metals in Si, and were 0.43 eV (16%) from measured ones on average, and mostly too low.", "formation_energies": "They are VASP's, all shifted by under 0.01 eV, which is our DFT code's difference from it on single points at a charge of +1, each with its own elements. That is because VASP's PAW files here are lighter."}, "values": {"host_band_gap_in_HSE06_eV": 0.92, "stable_charges": [2, 1, 0], "further_charges_may_be_stable": true, "transition_levels": [{"charges": "+2/+1", "above_valence_band_eV": 0.35, "below_conduction_band_eV": 0.57}, {"charges": "+1/0", "above_valence_band_eV": 0.71, "below_conduction_band_eV": 0.21}], "formation_energy_with_fermi_level_at_valence_band_top_eV": {"+2": 1.2, "+1": 1.55, "0": 2.27}, "formation_energy_with_fermi_level_in_mid_gap_eV": 2.02, "growth_for_these_energies": {"favours_the_defect": "most", "chemical_potentials_from_elements_at_0_K_eV": {"Se": -0.77, "Ge": 0.0}, "in_equilibrium_with": ["the phases into which the crystal would decompose, in its place", "elemental Ge", "elemental Si", "solid SiSe₂ from the Materials Project"]}, "unpaired_electrons": {"+2": 0, "+1": 1, "0": 0}, "capture_of_a_carrier": {"check_of_the_relaxation_energy": {"method": "r²SCAN in VASP, on its own structures, corrected for each cell's size", "in_the_first_supercell_at_one_k_point_eV": 0.06, "in_96_atoms_with_four_k_points_eV": 0.03}, "charge_before": 2, "captures": "electron", "zero_phonon_line_eV": 0.57, "relaxation_energy_eV": 0.06, "mean_phonon_energy_meV": null, "huang_rhys_factor": null, "classical_barrier_to_nonradiative_capture_eV": null, "emission_peak_if_radiative_eV": 0.52, "emission_width_at_300_K_eV": 0.13}}, "bader_charges": {"method": "Bader's partition of r²SCAN's density in our DFT code, on VASP's structures and spins, in units of e. They are usually much smaller than formal charges.", "doubt": "For this defect, or for many in silicon, our DFT code warned of the partition, or left some electrons in basins without a nucleus. So all these charges may be far off.", "by_the_cell's_charge": {"+2": {"guest": -1.0, "atom_that_it_replaces": -0.38, "nearest_neighbours": [{"element": "Si", "count": 4, "mean_charge": 0.13, "in_the_perfect_crystal": 0.17}]}, "+1": {"guest": -0.87, "atom_that_it_replaces": -0.38, "nearest_neighbours": [{"element": "Si", "count": 4, "mean_charge": 0.09, "in_the_perfect_crystal": 0.17}]}, "0": {"guest": -0.79, "atom_that_it_replaces": -0.38, "nearest_neighbours": [{"element": "Si", "count": 4, "mean_charge": 0.05, "in_the_perfect_crystal": 0.17}]}}}, "second_code": {"method": "Our DFT code repeated the stable states in r²SCAN as single points on VASP's structures and spins, with its own PAW files and its own energies of the elements. It then searched each for a lower electronic state, with the spin free and the atoms held. The structures, the band edges, any change in a larger supercell and any hydrogen-like estimate are taken from the first calculation, so those aren't checked.", "levels_above_valence_band": {"(+2/+1)": {"VASP_eV": 0.35, "dft_eV": 0.36, "difference_as_percent_of_the_gap": 0.6}, "(+1/0)": {"VASP_eV": 0.71, "dft_eV": 0.73, "difference_as_percent_of_the_gap": 2.6}}, "formation_energy_from_the_elements_in_mid_gap": {"VASP_eV": 1.25, "dft_eV": 1.25, "difference_as_percent": -0.2}, "search_by_charge": {"+2": "It found no state more than 0.05 eV lower.", "+1": "It found no state more than 0.05 eV lower.", "0": "It found no state more than 0.05 eV lower."}}, "g0w0": {"method": "Our DFT code ran G₀W₀ from r²SCAN, without spin–orbit coupling, on the host's own cell, with a k-mesh of 4×4×3, and on the defect's closed shells, with the supercell's 48 sites and one k-point. A closed shell's quasiparticle gives the level with the atoms held, and our own code corrects that for the cell's size, taking its charge as a point. VASP's energy of the relaxation that follows is added where an electron leaves, and subtracted where one arrives. A level that takes several electrons at once is the mean of its steps. These levels weren't converged in the cell's size or checked against measurements, and a d or f level can depend strongly on the functional from which G₀W₀ starts.", "host's_gap_eV": 1.05, "levels": {"(+2/+1)": {"r²SCAN's_level_as_percent_of_HSE06's_gap": 38, "G₀W₀'s_level_above_its_valence_band_eV": 0.42, "as_percent_of_its_gap": 40, "steps": [{"from_charge": 2, "to_charge": 1, "G₀W₀'s_level_with_the_atoms_held_eV": 0.47, "r²SCAN's_relaxation_energy_eV": 0.06, "change_in_a_larger_supercell_eV": 0.01}]}}}}, "HSE06": {"method": {"name": "HSE06 supercell at one k-point, with the atoms relaxed from where r²SCAN left them after a search in PBEsol, and corrected for its size, with r²SCAN's changes of energy in a larger supercell of 96 atoms at four k-points", "program": "Our DFT code, after the semilocal runs in VASP 6.6.1, with our own scripts for the search, the relaxations and the size correction", "known_error": "As it's run here, against 18 measured levels of s and p elements on a site (13 in Si or Ge), this method was 0.08 eV off on average, or 9% of the gap (36% at worst), and mostly too high, where guessing mid-gap is 32% off. That passed our mark. For impurities of all sorts it missed our pass mark in Ge, since it lacked over a fifth of the levels and it often mistook the change from one guest to another: 30 levels were 24% of the gap off on average, and mostly too high. The tests of the method as it's run here weren't blind: the calculation, and our rules for which values count, were refined after results on those cases had been seen, though nothing was fitted to them."}, "values": {"host_band_gap_eV": 0.91, "stable_charges": [2, 1, 0], "further_charges_may_be_stable": true, "transition_levels": [{"charges": "+2/+1", "above_valence_band_eV": 0.41, "below_conduction_band_eV": 0.5}, {"charges": "+1/0", "above_valence_band_eV": 0.62, "below_conduction_band_eV": 0.29, "doubt": "One of its states may have a widely spread carrier, so it is less sure"}], "capture_of_a_carrier": {"check_of_the_relaxation_energy": {"method": "r²SCAN in VASP, on its own structures, corrected for each cell's size", "in_the_first_supercell_at_one_k_point_eV": 0.06, "in_96_atoms_with_four_k_points_eV": 0.03}, "charge_before": 2, "captures": "electron", "zero_phonon_line_eV": 0.5, "relaxation_energy_eV": 0.05, "mean_phonon_energy_meV": null, "huang_rhys_factor": null, "classical_barrier_to_nonradiative_capture_eV": null, "emission_peak_if_radiative_eV": 0.46, "emission_width_at_300_K_eV": 0.11}}}, "DD-RSH-CAM": {"method": {"name": "DD-RSH-CAM supercell at one k-point, with the atoms relaxed from where r²SCAN left them after a search in PBEsol, and corrected for its size, with r²SCAN's changes of energy in a larger supercell of 96 atoms at four k-points", "program": "Our DFT code, after the semilocal runs in VASP 6.6.1, with our own scripts for the search, the relaxations and the size correction", "known_error": "As it's run here, against 16 measured levels of s and p elements on a site (13 in Si or Ge), this method was 0.10 eV off on average, or 10% of the gap (42% at worst), and mostly too high, where guessing mid-gap is 31% off. That passed our mark. It gave no value for 2 more. For impurities of all sorts it missed our pass mark in Ge, since it lacked over a fifth of the levels and it often mistook the change from one guest to another: 30 levels were 23% of the gap off on average, and mostly too high. The tests of the method as it's run here weren't blind: the calculation, and our rules for which values count, were refined after results on those cases had been seen, though nothing was fitted to them."}, "values": {"host_band_gap_eV": 0.86, "stable_charges": [2, 1, 0], "further_charges_may_be_stable": true, "transition_levels": [{"charges": "+2/+1", "above_valence_band_eV": 0.35, "below_conduction_band_eV": 0.51}, {"charges": "+1/0", "above_valence_band_eV": 0.54, "below_conduction_band_eV": 0.32, "doubt": "One of its states may have a widely spread carrier, so it is less sure"}], "capture_of_a_carrier": {"check_of_the_relaxation_energy": {"method": "r²SCAN in VASP, on its own structures, corrected for each cell's size", "in_the_first_supercell_at_one_k_point_eV": 0.06, "in_96_atoms_with_four_k_points_eV": 0.03}, "charge_before": 2, "captures": "electron", "zero_phonon_line_eV": 0.51, "relaxation_energy_eV": 0.04, "mean_phonon_energy_meV": null, "huang_rhys_factor": null, "classical_barrier_to_nonradiative_capture_eV": null, "emission_peak_if_radiative_eV": 0.47, "emission_width_at_300_K_eV": 0.11}}}}, "agreement": "The functionals r²SCAN, HSE06 and DD-RSH-CAM agree that this defect can turn positive (a donor level), and that it is stable at a charge of +2, +1 and 0. A level counts here however deep it is, and needn't dope the crystal. Further charges may be stable in each. Of the levels that can be compared, (+1/0) differs most: r²SCAN, HSE06 and DD-RSH-CAM put it 77%, 68% and 63% of the way up their gaps, and differ by 14% of the gap. These results aren't independent: the hybrids start from r²SCAN's structures and spins, or from each other's, and try no other charge, and r²SCAN takes HSE06's band edges.", "formation_energy_from_the_elements_in_mid_gap": {"about": "The guest comes from its element at 0 K, and any atom that it replaces returns to its own, so no compound limits their chemical potentials. The Fermi level is in the middle of HSE06's gap, and each method has its own lowest charge there. The elements have r²SCAN's structures and magnetic orders in each method, but for weak moments and moves worth under 0.05 eV, and any change that r²SCAN found in a larger supercell is added in each. Unless it's noted otherwise, the r²SCAN and rev-vdW-DF2 values are VASP's, shifted by our DFT code's difference from it on single points in r²SCAN. The HSE06 value comes from the same code and supercells as its levels, with no dispersion forces. The rev-vdW-DF2 value comes from single points in VASP on r²SCAN's structures and spins, at each charge within 0.5 eV of the lowest in r²SCAN. HSE06's and rev-vdW-DF2's formation energies haven't been checked against measurements.", "r²SCAN": {"program": "VASP, shifted towards our DFT code", "charge": 1, "energy_eV": 1.25}, "HSE06": {"program": "our DFT code", "charge": 1, "energy_eV": 1.29, "by_charge_with_fermi_level_at_valence_band_top_eV": {"+2": 0.42, "+1": 0.84, "0": 1.46}}, "rev-vdW-DF2": {"program": "VASP, shifted towards our DFT code", "charge": 1, "energy_eV": 1.11}, "agreement": {"on_the_sign": "they agree", "spread_eV": 0.18, "spread_as_percent_of_the_mean_size": 15}}, "explaining_quantities": {"about": "These are for the first supercell, and the charges that came out stable, except those whose energy is only an estimate. Each functional relaxes from the last one's structure, and stops once it's predicted to gain under 8 meV more (16 in r²SCAN, after its first step), so distances may be a few hundredths of an Å off its own minimum, or still the last one's. One k-point can split bonds that should be equal, by as much as 6% for a soft centre in a narrow gap, and so a splitting of that size doesn't show a real distortion. A guest's move off its site may be false too. Orbitals are Kohn–Sham ones at the supercell's one k-point, which misses the band edges, and count from that functional's own valence-band top with no correction for the cell's charge, so they aren't transition levels. The nearest atoms needn't all be bonded.", "host_band_edges_on_r²SCAN's_structure_with_the_mean_potentials_aligned": {"r²SCAN": {"valence_band_top_eV": 0.0, "conduction_band_bottom_eV": 0.57}, "HSE06": {"valence_band_top_eV": -0.23, "conduction_band_bottom_eV": 0.69}}, "host_static_permittivity_in_r²SCAN_principal_values": [12.4, 12.4, 12.4], "r²SCAN": {"moments_and_shares": "within VASP's atomic spheres", "nearest_atoms_of_the_replaced_atom_Å": {"Si": [2.39, 2.39, 2.4, 2.4]}, "by_charge": {"+2": {"no_atom_moved_in_this_functional": true, "nearest_atoms_Å": {"Si": [2.5, 2.5, 2.5, 2.5]}, "guest_off_its_site_Å": 0.01, "largest_move_of_a_host_atom_Å": 0.11, "the_cell's_moment_μB": 0, "highest_filled_orbital": {"eV": -0.39, "percent_on_the_guest": 2}, "lowest_empty_orbital": {"eV": 0.56, "percent_on_the_guest": 14}}, "+1": {"no_atom_moved_in_this_functional": true, "nearest_atoms_Å": {"Si": [2.5, 2.54, 2.54, 2.54]}, "guest_off_its_site_Å": 0.02, "largest_move_of_a_host_atom_Å": 0.16, "the_cell's_moment_μB": 1, "moment_on_the_guest_μB": 0.02, "highest_filled_orbital": {"eV": 0.44, "percent_on_the_guest": 14}, "lowest_empty_orbital": {"eV": 0.72, "percent_on_the_guest": 12}}, "0": {"no_atom_moved_in_this_functional": true, "nearest_atoms_Å": {"Si": [2.5, 2.56, 2.57, 2.57]}, "guest_off_its_site_Å": 0.06, "largest_move_of_a_host_atom_Å": 0.22, "the_cell's_moment_μB": 0, "highest_filled_orbital": {"eV": 0.58, "percent_on_the_guest": 12}, "lowest_empty_orbital": {"eV": 1.05, "percent_on_the_guest": 9}}}}, "HSE06": {"moments_and_shares": "Hirshfeld's and Voronoi's, in our DFT code", "nearest_atoms_of_the_replaced_atom_Å": {"Si": [2.39, 2.39, 2.4, 2.4]}, "by_charge": {"+2": {"no_atom_moved_in_this_functional": true, "nearest_atoms_Å": {"Si": [2.5, 2.5, 2.5, 2.5]}, "guest_off_its_site_Å": 0.01, "largest_move_of_a_host_atom_Å": 0.11, "the_cell's_moment_μB": 0, "highest_filled_orbital": {"eV": -0.43, "percent_on_the_guest": 1}, "lowest_empty_orbital": {"eV": 0.96, "percent_on_the_guest": 7}}, "+1": {"no_atom_moved_in_this_functional": true, "nearest_atoms_Å": {"Si": [2.5, 2.54, 2.54, 2.54]}, "guest_off_its_site_Å": 0.02, "largest_move_of_a_host_atom_Å": 0.16, "the_cell's_moment_μB": 1, "moment_on_the_guest_μB": 0.06, "highest_filled_orbital": {"eV": 0.61, "percent_on_the_guest": 7}, "lowest_empty_orbital": {"eV": 1.09, "percent_on_the_guest": 6}}, "0": {"nearest_atoms_Å": {"Si": [2.49, 2.56, 2.58, 2.58]}, "guest_off_its_site_Å": 0.04, "largest_move_of_a_host_atom_Å": 0.21, "the_cell's_moment_μB": 0, "highest_filled_orbital": {"eV": 0.74, "percent_on_the_guest": 6}, "lowest_empty_orbital": {"eV": 1.43, "percent_on_the_guest": 5}}}}, "DD-RSH-CAM": {"moments_and_shares": "Hirshfeld's and Voronoi's, in our DFT code", "nearest_atoms_of_the_replaced_atom_Å": {"Si": [2.39, 2.39, 2.4, 2.4]}, "by_charge": {"+2": {"no_atom_moved_in_this_functional": true, "nearest_atoms_Å": {"Si": [2.5, 2.5, 2.5, 2.5]}, "guest_off_its_site_Å": 0.01, "largest_move_of_a_host_atom_Å": 0.11, "the_cell's_moment_μB": 0, "highest_filled_orbital": {"eV": -0.42, "percent_on_the_guest": 1}, "lowest_empty_orbital": {"eV": 0.92, "percent_on_the_guest": 6}}, "+1": {"no_atom_moved_in_this_functional": true, "nearest_atoms_Å": {"Si": [2.5, 2.54, 2.54, 2.54]}, "guest_off_its_site_Å": 0.02, "largest_move_of_a_host_atom_Å": 0.16, "the_cell's_moment_μB": 1, "moment_on_the_guest_μB": 0.06, "highest_filled_orbital": {"eV": 0.53, "percent_on_the_guest": 6}, "lowest_empty_orbital": {"eV": 1.03, "percent_on_the_guest": 6}}, "0": {"no_atom_moved_in_this_functional": true, "nearest_atoms_Å": {"Si": [2.5, 2.56, 2.57, 2.57]}, "guest_off_its_site_Å": 0.06, "largest_move_of_a_host_atom_Å": 0.22, "the_cell's_moment_μB": 0, "highest_filled_orbital": {"eV": 0.63, "percent_on_the_guest": 6}, "lowest_empty_orbital": {"eV": 1.36, "percent_on_the_guest": 4}}}}}, "structure": {"host": {"relaxed_in": "r²SCAN", "relaxed_by": "our DFT code", "cell": {"a": 3.886, "c": 5.493}, "sites": [["Ge", "1a", 0, 0, 0], ["Si", "1c", 0.5, 0.5, 0.5], ["Si", "2g", 0, 0.5, 0.2549]], "starting_structure": "an ordered model of a disordered alloy, made by putting other elements into a structure from the Materials Project or the Crystallography Open Database and relaxing it with the learned potential PET-OMat"}, "defect_in_r²SCAN": {"supercell_vectors_Å": [[-3.886, -7.771, -5.493], [3.886, -7.771, 5.493], [-7.771, 3.886, 5.493]], "the_16_nearest_atoms_from_the_guest_by_charge_Å": {"+2": [["Si", -0.01, 2.02, 1.46], ["Si", -0.01, -2.02, 1.47], ["Si", -2.04, 0.01, -1.45], ["Si", 2.03, 0.0, -1.46], ["Si", 1.92, -1.97, -2.74], ["Si", -1.92, -1.96, -2.75], ["Si", 1.92, 1.97, -2.75], ["Si", 1.97, 1.91, 2.76], ["Si", -1.93, 1.98, -2.75], ["Ge", 3.9, -0.01, 0.04], ["Si", 1.97, -1.92, 2.76], ["Ge", -0.01, -3.9, -0.02], ["Si", -1.98, -1.92, 2.77], ["Ge", -3.9, 0.0, 0.06], ["Si", -1.97, 1.92, 2.77], ["Ge", 0.02, 3.91, -0.02]], "+1": [["Si", -2.03, 0.0, -1.46], ["Si", -0.05, -2.05, 1.49], ["Si", 2.03, 0.0, -1.52], ["Si", -0.04, 2.06, 1.48], ["Ge", 3.86, 0.0, 0.03], ["Si", 1.94, 1.93, 2.76], ["Si", 1.94, -1.93, 2.77], ["Si", 1.9, -1.97, -2.76], ["Ge", -0.03, -3.89, -0.02], ["Si", -1.94, -1.97, -2.75], ["Si", -1.95, 1.97, -2.75], ["Si", 1.91, 1.97, -2.77], ["Ge", -3.9, 0.0, 0.04], ["Ge", -0.01, 3.9, -0.01], ["Si", -2.0, 1.94, 2.77], ["Si", -2.01, -1.93, 2.77]], "0": [["Si", -2.02, 0.0, -1.46], ["Si", -0.09, 2.08, 1.49], ["Si", -0.1, -2.08, 1.51], ["Si", 2.03, 0.01, -1.58], ["Ge", 3.83, 0.0, 0.01], ["Si", 1.89, -1.94, 2.76], ["Si", 1.9, 1.95, 2.75], ["Ge", -0.07, -3.89, -0.01], ["Si", 1.88, -1.97, -2.78], ["Ge", -0.05, 3.89, -0.01], ["Ge", -3.9, -0.01, 0.02], ["Si", -1.97, 1.96, -2.75], ["Si", 1.89, 1.98, -2.79], ["Si", -1.97, -1.97, -2.75], ["Si", -2.03, 1.95, 2.77], ["Si", -2.04, -1.95, 2.78]]}}}, "notes": {"on all the methods": ["Charges from +2 to 0 were calculated, in a supercell of 48 atoms whose images lie 10.3 Å apart. There, at one mean-value k-point, away from Γ, VASP relaxed 20 defect structures with PBEsol, and then, with r²SCAN, the best at each charge that the defect held. A relaxation stops, often at its first step in the second functional, once it is predicted to gain under 4 meV more in the first or 8 meV in the second (16 after its first step), and that gain is counted. One that runs out of steps may have up to 50 meV left. The size correction (after Kumagai and Oba) uses a static permittivity of 12.4. Of the structures in PBEsol, 12 began from random distortions, at charges of +2, +1 and 0. Where PBEsol left other forms near the best there, the lowest few were relaxed in r²SCAN too. That stage found no clearly lower state that is counted.", "No run was made at a negative charge, since the search stops where PBEsol shows no level of the defect's own for more electrons, so such a state isn't ruled out.", "Only the nearest neighbours are listed, so longer bonds may be left out.", "Every value leaves out spin–orbit coupling, which in r²SCAN narrows the host's gap by 0.04 eV (7%).", "The host was relaxed with its symmetry kept. On a coarser k-mesh that both codes took, VASP's gap with the supercell's PAW files differs from our DFT code's in HSE06 by +0.010 eV (+1.1%), and in DD-RSH-CAM by +0.031 eV (+3.5%).", "DD-RSH-CAM's share of exact exchange comes from the electronic permittivity in r²SCAN, and wasn't made self-consistent. Fitted to the screening in the random-phase approximation on r²SCAN's bands, its inverse range is 1.23 Å⁻¹.", "The search can still miss a lower structure. In 91 settled defects of a random sample, twelve further random starting structures at each charge that they held lowered the least energy at some Fermi level by over 0.1 eV in 11, in r²SCAN's first supercell. The median of those falls was 0.4 eV (17% of the gap), and the largest 1.9 eV. Counting unstable charges too, 27 of 424 states fell by over 0.1 eV. This record's values include no such further random structures.", "To scale any error here, 0.1 eV is 11% of this crystal's gap in HSE06. The tests and other runs of ours that the methods' notes cite mostly used earlier builds of the programs."], "on r²SCAN": ["Aligned by the mean electrostatic potential, HSE06's valence-band top lies 0.23 eV below r²SCAN's, and its conduction-band bottom 0.12 eV above r²SCAN's, whose gap is 0.57 eV with the supercell's settings. Unless it is said below, a deep level stays put while those edges move, so its depth changes by that edge's shift.", "With r²SCAN, VASP also relaxed the states that are stable or nearly so in a larger supercell, of 96 atoms whose images lie 13.5 Å apart, and corrected them likewise. That changed their energies by 0.00 eV at +2, +0.01 eV at +1 and −0.16 eV at 0. In that cell they and the perfect crystal were last relaxed with four k-points in place of one, which by itself changed their energies by up to 0.09 eV, except that a state with a trapped or a widely spread carrier kept one, and takes that change from a state without it. The results include those changes, while the structures and the relaxation that follows a capture are the first cell's. Any other charge takes the change of the nearest one that was repeated. Counting from the valence-band top, the first cell alone gave (+2/+1) at 0.34 eV; (+1/0) at 0.88 eV. A still larger cell might move (+1/0) by up to as much again, either way.", "Where one more hole or electron leaves the structure and the other spins much as they were, the number of such carriers that are taken to move with their band edge grows by at most one, and beyond the stable charges it doesn't fall. ", "At a charge of 0 the electron has a wide orbital made of the band's own states, so that electron's energy is counted from the conduction-band bottom, and moves with it from r²SCAN to HSE06.", "At a charge of +2, it has 4 Si at 2.50 Å, where Ge had 4 Si at 2.39 Å. At a charge of +1, with one unpaired electron and 60% of the atoms' spin on four Si, it has 4 Si at 2.50 to 2.54 Å, where Ge had 4 Si at 2.39 Å. At a charge of 0, it has 4 Si at 2.50 to 2.57 Å, where Ge had 4 Si at 2.39 Å.", "These energies put the crystal 8 meV per atom above its competing phases of other formulas, which is within the functional's error, so it is taken as level with them, which narrows the chemical potentials' range or fixes them.", "At a charge of +2 the defect can capture an electron from the conduction-band bottom, which frees 0.57 eV. The atoms then move, by 0.8 amu^½ Å in mass-weighted distance, and give 0.06 eV to phonons, so the emission peaks at 0.52 eV. They relax too little within the cell for the phonons' energy to be told from noise, but by a classical estimate the band is 0.13 eV wide at half its height at 300 K. As it came, that energy is 37 meV, for a Huang–Rhys factor of 1.5, which is only for information. The two states' parabolas cross 1.2 eV up, which is the classical barrier to capture without light. Any error in HSE06's gap passes into these energies. With so little relaxation the barrier can't be told from noise either. In our tests of an earlier version of this method in GaN, emission peaks were 0.15 to 0.9 eV too low, or 4 to 26% of its gap.", "The chemical potentials rest on energies at 0 K in r²SCAN, by our DFT code, of the elements, the host and any competing phases, each relaxed within its symmetry and searched for lower magnetic states in small cells. Those phases were picked from lists of known and predicted crystals by earlier calculations and learned potentials' estimates, so one may have been missed. Unmeasured cells that seem to be only the host with a little of the guest weren't counted."], "on HSE06": ["Our DFT code then relaxed the perfect cell and three of the defect's structures in HSE06, on the same lattice. The perfect cell's atoms hardly moved. The valence-band top and the gap of 0.91 eV are HSE06's by our DFT code for the crystal's own cell, whose atoms were relaxed likewise, but on a k-mesh and with its symmetry kept. That narrowed the gap by 0.01 eV.", "A carrier is widely spread in the hybrid. Such an electron's level is less sure.", "At each structure's end our DFT code searched for a lower electronic state, with the net spin free. The atoms were held in that search, so it can miss a state that is lower only once they have moved. For the states that count it found none more than 0.03 eV lower.", "With r²SCAN, VASP also relaxed the states that are stable or nearly so in a larger supercell, of 96 atoms whose images lie 13.5 Å apart, and corrected them likewise. That changed their energies by 0.00 eV at +2, +0.01 eV at +1 and −0.16 eV at 0. In that cell they and the perfect crystal were last relaxed with four k-points in place of one, which by itself changed their energies by up to 0.09 eV, except that a state with a trapped or a widely spread carrier kept one, and takes that change from a state without it. HSE06 wasn't run in that cell, and its energies at those charges are given the same changes. A still larger cell might move a level by up to as much again, either way. Any other charge takes the change of the nearest one that was repeated.", "As the Fermi level rises through the gap, the defect's charge goes from +2 to +1, then 0. (+2/+1) lies 0.41 eV above the valence-band top and 0.50 eV below the conduction-band bottom. (+1/0) lies 0.62 eV above the valence-band top and 0.29 eV below the conduction-band bottom. No negative state was found to be stable in the gap.", "Counting from the valence-band top, the study from r²SCAN's energies, in HSE06's gap of 0.92 eV on r²SCAN's structure, has (+2/+1) at 0.35 eV; (+1/0) at 0.71 eV.", "At a charge of +2, it has 4 Si at 2.50 Å, where Ge had 4 Si at 2.39 Å. At a charge of +1, with one unpaired electron and 45% of the atoms' spin on four Si and one Se, it has 4 Si at 2.50 to 2.54 Å, where Ge had 4 Si at 2.39 Å. At a charge of 0, it has 4 Si at 2.49 to 2.58 Å, where Ge had 4 Si at 2.39 Å.", "The defect's own relaxation in HSE06 gained 0.00 eV at +2, 0.00 eV at +1 and 0.00 eV at 0. At a charge of 0 a carrier has a wide orbital, which in so small a cell gains up to 0.13 eV too much by exchange with itself, so it may be bound that much less.", "At a charge of +2 the defect can capture an electron from the conduction-band bottom, which frees 0.50 eV. The atoms then move, by 0.8 amu^½ Å in mass-weighted distance, and give 0.05 eV to phonons, so the emission peaks at 0.46 eV. They relax too little within the cell for the phonons' energy to be told from noise, but by a classical estimate the band is 0.11 eV wide at half its height at 300 K. As it came, that energy is 37 meV, for a Huang–Rhys factor of 1.2, which is only for information. The two states' parabolas cross 1.1 eV up, which is the classical barrier to capture without light. Any error in HSE06's gap passes into these energies. With so little relaxation the barrier can't be told from noise either. This hybrid's light, as it's calculated here, wasn't checked against measurement.", "The charge +1 is stable by only 0.11 eV, which is within this method's error, so it may not be stable at all."], "on DD-RSH-CAM": ["Our DFT code then relaxed the perfect cell and three of the defect's structures in DD-RSH-CAM, on the same lattice. The perfect cell's atoms hardly moved. The valence-band top and the gap of 0.86 eV are DD-RSH-CAM's by our DFT code for the crystal's own cell, whose atoms were relaxed likewise, but on a k-mesh and with its symmetry kept. That narrowed the gap by 0.03 eV. DD-RSH-CAM's share of exact exchange falls from 100% at short range to 8% at long range, which is the inverse of the crystal's electronic permittivity, and is half way between at 0.4 Å.", "A carrier is widely spread in the hybrid. Such an electron's level is less sure.", "At each structure's end our DFT code searched for a lower electronic state, with the net spin free. The atoms were held in that search, so it can miss a state that is lower only once they have moved. For the states that count it found none more than 0.03 eV lower.", "With r²SCAN, VASP also relaxed the states that are stable or nearly so in a larger supercell, of 96 atoms whose images lie 13.5 Å apart, and corrected them likewise. That changed their energies by 0.00 eV at +2, +0.01 eV at +1 and −0.16 eV at 0. In that cell they and the perfect crystal were last relaxed with four k-points in place of one, which by itself changed their energies by up to 0.09 eV, except that a state with a trapped or a widely spread carrier kept one, and takes that change from a state without it. DD-RSH-CAM wasn't run in that cell, and its energies at those charges are given the same changes. A still larger cell might move a level by up to as much again, either way. Any other charge takes the change of the nearest one that was repeated.", "As the Fermi level rises through the gap, the defect's charge goes from +2 to +1, then 0. (+2/+1) lies 0.35 eV above the valence-band top and 0.51 eV below the conduction-band bottom. (+1/0) lies 0.54 eV above the valence-band top and 0.32 eV below the conduction-band bottom. No negative state was found to be stable in the gap.", "Counting from the valence-band top, the study from r²SCAN's energies, in HSE06's gap of 0.9 eV, has (+2/+1) at 0.35 eV; (+1/0) at 0.71 eV. That puts (+2/+1) 0.57 eV and (+1/0) 0.21 eV below HSE06's conduction-band bottom.", "At a charge of +2, it has 4 Si at 2.50 Å, where Ge had 4 Si at 2.39 Å. At a charge of +1, with one unpaired electron and 43% of the atoms' spin on four Si and one Se, it has 4 Si at 2.50 to 2.54 Å, where Ge had 4 Si at 2.39 Å. At a charge of 0, it has 4 Si at 2.50 to 2.57 Å, where Ge had 4 Si at 2.39 Å.", "The defect's own relaxation in DD-RSH-CAM gained 0.00 eV at +2, 0.00 eV at +1 and 0.00 eV at 0. At a charge of 0 a carrier has a wide orbital, which in so small a cell gains up to 0.16 eV too much by exchange with itself, so it may be bound that much less.", "At a charge of +2 the defect can capture an electron from the conduction-band bottom, which frees 0.51 eV. The atoms then move, by 0.8 amu^½ Å in mass-weighted distance, and give 0.04 eV to phonons, so the emission peaks at 0.47 eV. They relax too little within the cell for the phonons' energy to be told from noise, but by a classical estimate the band is 0.11 eV wide at half its height at 300 K. As it came, that energy is 39 meV, for a Huang–Rhys factor of 1.1, which is only for information. The two states' parabolas cross 1.3 eV up, which is the classical barrier to capture without light. Any error in DD-RSH-CAM's gap passes into these energies. With so little relaxation the barrier can't be told from noise either. This hybrid's light, as it's calculated here, wasn't checked against measurement.", "The charge +1 is stable by only 0.10 eV, which is within this method's error, so it may not be stable at all."]}, "run_times": ["HSE06 single point, with a search for lower states, in our DFT code, 2 runs (48 atoms): 65 to 178 s each on 8 vCPUs (AMD EPYC).", "HSE06 relaxation, with a search for lower states, in our DFT code, 4 runs (48 atoms): 29 to 463 s each on 8 vCPUs (AMD EPYC, Intel Xeon).", "HSE06 band edges of the host in our DFT code (4 atoms): 4 s on 16 vCPUs (AMD EPYC).", "HSE06 relaxation of the host's own cell in our DFT code (4 atoms): 11 s on 8 vCPUs (Intel Xeon).", "HSE06 band edges of the host in our DFT code (4 atoms): 14 s on 8 vCPUs (Intel Xeon).", "DD-RSH-CAM single point, with a search for lower states, in our DFT code, 2 runs (48 atoms): 68 to 251 s each on 8 vCPUs (AMD EPYC).", "DD-RSH-CAM relaxation, with a search for lower states, in our DFT code, 4 runs (48 atoms): 33 to 650 s each on 8 vCPUs (AMD EPYC, Intel Xeon).", "DD-RSH-CAM band edges of the host in our DFT code (4 atoms): 4 s on 16 vCPUs (AMD EPYC).", "DD-RSH-CAM relaxation of the host's own cell in our DFT code (4 atoms): 11 s on 8 vCPUs (AMD EPYC).", "DD-RSH-CAM band edges of the host in our DFT code (4 atoms): 12 s on 8 vCPUs (Intel Xeon).", "HSE06 single point of a reference in our DFT code, 2 runs (2 to 3 atoms): 16 to 17 s each on 8 vCPUs (AMD EPYC).", "r²SCAN single point, with a search for lower states, in our DFT code, 4 runs (48 atoms): 33 to 100 s each on 8 vCPUs (AMD EPYC, Intel Xeon).", "r²SCAN single point of a reference in our DFT code, 2 runs (2 to 3 atoms): 3 s each on 8 vCPUs (AMD EPYC).", "G₀W₀ of the host in our DFT code (4 atoms): 11 s on 16 vCPUs (Intel Xeon).", "G₀W₀ of a doped supercell in our DFT code (48 atoms): 123 s on 16 vCPUs (Intel Xeon)."]}